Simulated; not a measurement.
{"formula": "NaNp2S3", "space_group": "Immm", "property": "relaxed structure and formation energy", "method": {"name": "r²SCAN", "program": "dft", "known_error": "On compounds of Pa to Cm in our tests, with or without rVV10, it missed over 50 measured formation enthalpies by 0.07 to 0.08 eV per atom and 147 volumes by 2.2% on average."}, "notes": ["A learned potential took the relaxation's first steps, and DFT finished it. No distortion of lower symmetry was looked for, except any that an order of spins or orbitals brings, so the crystal may be unstable against one.", "The values with spin–orbit coupling rest on a further run, with no atom moved and the spins started along c. All the others leave it out. With Pa to Cm we haven't tested the coupling's effect on the formation energy against measurement, and it can differ much between functionals and between programs.", "The hull is built from a list of measured and predicted phases of these elements, in the same method. Most of those were relaxed by a learned potential and then loosely by DFT, which in a few left the potential's cell as it was.", "In our tests the cohesive energies of Th to Cm missed by up to 1 eV per atom.", "The states at the Fermi level are averaged over about 0.1 eV.", "A label such as S1 counts that element's sites, in the structure's order.", "The formation energy is relative to bcc Na, α-Np and orthorhombic S₈.", "Our list of phases has no other structure of this formula, so none was compared.", "A partly filled 5f shell has several states in r²SCAN, and a calculation can end in one that is up to 0.1 eV per atom above the lowest, with another gap and another ranking of the magnetic orders. In our tests, r²SCAN's volumes for metals with moments on uranium, plutonium or americium ran from 6% too small to 15% too large.", "The moments on neptunium are the spins alone, without the orbital moment, which opposes the spin and is usually as large or larger. The real moments on neptunium, and their order, may be quite different, and in many such metals they vanish.", "Neptunium has no stable isotope, so this crystal is radioactive.", "DFT can miss strong correlation in the 5f bands of neptunium, so the real states at the Fermi level may be quite different.", "r²SCAN can give a metal moments that are too large, or that the real one lacks, and can choose the wrong order."], "caution": "Some of these results are doubtful; see the notes after them.", "structure": {"cell": {"a": 4.038, "b": 5.675, "c": 12.221}, "sites": [["Na", "2a", 0, 0, 0], ["Np", "4i", 0, 0, 0.3351], ["S", "2d", 0.5, 0, 0.5], ["S", "4j", 0.5, 0, 0.1711]], "relaxed_in": "r²SCAN", "before_relaxation": {"source": "a calculated one from the Alexandria database", "left_out_as_compressed": true, "compared_with": "the relaxed cell, which is over 3% larger"}}, "values": {"formation_energy_eV_per_atom": -1.939, "energy_above_hull_meV_per_atom": 35, "cohesive_energy_eV_per_atom": 5.05, "band_gap_eV": 0.0, "states_at_fermi_level_per_eV_per_atom": 0.42, "unenhanced_sommerfeld_coefficient_mJ_per_K2_per_mol_of_atoms": 0.99, "density_g_per_cm3": 7.04, "volume_Å3_per_atom": 23.34, "magnetic_order": "ferromagnetic", "kind_of_order_is_decided_in_this_method": false, "net_moment_μB_per_formula_unit": 8.64, "formation_energy_with_spin_orbit_eV_per_atom": -1.825, "band_gap_with_spin_orbit_eV": 0.0, "states_at_fermi_level_with_spin_orbit_per_eV_per_atom": 0.71, "dimensions_of_bonding": 3, "is_polar": false, "nearest_neighbours_Å": {"Na–S": 2.84, "Np–S": 2.84}, "neighbours": {"Na": "6 S (2 at 2.84 and 4 at 2.91 Å) [NaS₆ octahedron]", "Np": "6 S (4 at 2.84 and 2 at 2.85 Å) [NpS₆ octahedron]", "S1": "2 Na at 2.84 Å and 4 Np at 2.85 Å", "S2": "4 Np at 2.84 Å and 2 Na at 2.91 Å"}, "lowest_mixture_of_other_formulas": [{"formula": "NaNpS2", "space_group": "R-3m", "share_of_atoms": 0.667, "formation_energy_eV_per_atom": -1.927, "structure_is_from": "OQMD"}, {"formula": "NpS", "space_group": "Fm-3m", "share_of_atoms": 0.333, "formation_energy_eV_per_atom": -2.067, "structure_is_from": "the Materials Project"}], "energy_above_that_mixture_meV_per_atom": 35}, "notes_on_the_results": {"notes": ["Through its 6 S, Na shares edges with 2 Na and 10 Np, and corners with 2 Na (Na–S–Na 180°) and 4 Np. Through its 6 S, Np shares edges with 5 Na and 7 Np, and corners with 2 Na and 4 Np (Np–S–Np 177 to 180°).", "The relaxed crystal is itself among the listed phases, one from Alexandria.", "The magnetic order is undecided, since an order that lay near or below parallel spins in rougher runs has no final run on this structure.", "Spin–orbit coupling's change in the states at the Fermi level is so large that it may come from a sharp peak in the density of states, and is then unreliable."]}, "run_times": {"relaxation_and_ground_state": ["The learned potential PET-OMat, first guess at the structure, which DFT may not use (6 atoms): 8 s on 4 vCPUs (AMD EPYC).", "r²SCAN single point, 7 runs (spin-polarised): from 47 s (6 atoms, 64 k-points) to 2.6 min (12 atoms, 120 k-points, light settings) on 4 vCPUs (Intel Xeon), summing to 12 min.", "r²SCAN single point, 12 runs (spin-polarised): from 19 s (12 atoms, 120 k-points, light settings) to 9.6 min (12 atoms, 288 k-points) on 16 vCPUs, summing to 23 min.", "r²SCAN relaxation, 4 runs (spin-polarised): from 68 s (6 atoms, 320 k-points, 8 steps) to 4.3 min (12 atoms, 144 k-points, 5 steps) on 16 vCPUs (Intel Xeon), summing to 11 min.", "r²SCAN single point with band energies (6 atoms, 576 k-points, bands at 414 k-points, spin-polarised): 3.3 min on 16 vCPUs (Intel Xeon).", "r²SCAN single point with density of states (6 atoms, 135 k-points, 1,080-point k-mesh for the density of states, spin-polarised): 37 s on 16 vCPUs (Intel Xeon).", "r²SCAN+SOC single point with density of states (6 atoms, 135 k-points, 1,080-point k-mesh for the density of states): 2.5 min on 16 vCPUs (Intel Xeon).", "Together these used 11 vCPU-hours."]}}